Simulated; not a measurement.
{"material": "amorphous Nb₀.₉Er₀.₁O₁.₇₅N₀.₄₄ on 4H-SiC", "family": "amorphous insulators on GaN and silicon carbide", "design": {"channel": "4H-SiC", "host": "Nb", "guest": "Er", "share": 0.1, "nitrogen": 0.2}, "what": "one periodic stack of amorphous Nb₀.₉Er₀.₁O₁.₇₅N₀.₄₄ and 4H-SiC(0001), with two interfaces", "formula": "Er3Nb27C120H24N16O60Si120", "method": "Quenched from the melt with the learned potential PET-MAD, and partly relaxed in r²SCAN (our DFT code) with the channel's inner planes held. The barriers use this stack's line-up, HSE06 edges for the channel, and dielectric-dependent PBE0 edges for the vibrating glass. The channel is two mirrored halves, whose backs are capped with hydrogen and face each other across a gap.", "check_against_measurements": {"summary": "Barriers for holes were compared with 18 photoemission values from three groups, mostly of simple oxides on GaN. A change of insulator within one group's values was 0.63 eV off, against 1.03 eV for predicting no change, but among the metal oxides alone it was hardly better than predicting no change. Barriers for electrons failed the same check (1.6 eV off, no better than no change), and oxynitrides, the interface's own dipole and the other properties are unchecked.", "properties": {"barrier for holes": {"bar": "missed, with an error in a change of 0.63 eV, where 0.5 was allowed and predicting no change gives 1.03", "least_change_taken_as_resolved": "0.65 eV"}}, "failed": {"barrier for electrons": "an error in a change of 1.63 eV, against a bar of 0.50 and 1.60 for predicting no change"}}, "known_limit": "Against 12 measured cases on GaN and SiC, ten of this method's conduction edges were within about 0.8 eV, as often high as low. MgO's was about 3 eV too low, and that of an oxide of Al and Ti 1.5 eV too high. So a change in the barrier for electrons between insulators was no better than predicting none. Where our DFT code holds a lanthanide's 4f shell in the core, it uses pslibrary's PAW files with an added f projector. That projector was set by agreement with VASP, so a repeat in VASP isn't wholly independent.", "caveats": ["The learned potential treated Er as Y. DFT has Er with its 4f shell in the core, so the edges leave out any 4f levels.", "By our own rule, a cell is partly crystallised if its cations' strongest Bragg peak is over half a perfect crystal's. Glassy ones have 0.15 to 0.4 of it, and some lie between.", "The hybrid's gaps of these glasses can miss those of real films by about 2 eV either way. Silica's is 9.9 eV against a measured 8.9 (Afanas'ev and Stesmans, 2000), and MgO's barriers on GaN are 2.3 eV for holes and 0.1 for electrons, against a measured 1.2 and 2.8 (Supardan and colleagues, 2019)."], "quench_ps": 14.1, "partly_crystallised": false, "strongest_bragg_peak_of_the_cations": 0.242, "barriers_ev": {"electrons": -0.338, "holes": 1.011}, "r2scan_gap_at_one_k_point_ev": 1.406, "largest_force_left_ev_angstrom": 0.122, "structure_from_learned_potential": {"lattice_angstrom": [[9.228, 5.328, 0.0], [-9.228, 5.328, 0.0], [0.0, 0.0, 45.919]], "sites_fractional": [["Si", 0.0021, 0.5078, 0.5975], ["Si", 0.1642, 0.8392, 0.5962], ["Si", 0.0043, 0.0072, 0.5945], ["Si", 0.1658, 0.3364, 0.5977], ["Si", 0.3291, 0.6718, 0.5962], ["Si", 0.3357, 0.1768, 0.5996], ["Si", 0.4988, 0.5029, 0.5961], ["Si", 0.6625, 0.8311, 0.5964], ["Si", 0.5027, 0.0038, 0.5974], ["Si", 0.6704, 0.3323, 0.5991], ["Si", 0.8315, 0.672, 0.5979], ["Si", 0.8356, 0.1673, 0.5969], ["C", 0.1652, 0.6725, 0.5825], ["C", 0.3352, 0.0067, 0.5852], ["C", 0.1706, 0.1737, 0.5827], ["C", 0.3308, 0.5036, 0.5836], ["C", 0.4985, 0.836, 0.5829], ["C", 0.5044, 0.3365, 0.5845], ["C", 0.6653, 0.6679, 0.583], ["C", 0.8321, 0.9999, 0.5834], ["C", 0.6691, 0.168, 0.5835], ["C", 0.8324, 0.5029, 0.585], ["C", 0.9988, 0.8371, 0.5824], ["C", 0.9998, 0.3373, 0.5842], ["Si", 0.1663, 0.6676, 0.5417], ["Si", 0.3338, 0.0017, 0.5428], ["Si", 0.1681, 0.1683, 0.5419], ["Si", 0.3325, 0.5004, 0.5422], ["Si", 0.4996, 0.8338, 0.5419], ["Si", 0.501, 0.3335, 0.5427], ["Si", 0.6665, 0.6667, 0.5419], ["Si", 0.8327, 0.9998, 0.5419], ["Si", 0.667, 0.1669, 0.5422], ["Si", 0.8327, 0.5003, 0.5428], ["Si", 0.9996, 0.8335, 0.5417], ["Si", 0.0, 0.3341, 0.5424], ["C", 0.1667, 0.5, 0.5284], ["C", 0.3333, 0.8333, 0.5284], ["C", 0.1667, 1.0, 0.5284], ["C", 0.3333, 0.3333, 0.5284], ["C", 0.5, 0.6667, 0.5284], ["C", 0.5, 0.1667, 0.5284], ["C", 0.6667, 0.5, 0.5284], ["C", 0.8333, 0.8333, 0.5284], ["C", 0.6667, 1.0, 0.5284], ["C", 0.8333, 0.3333, 0.5284], ["C", 0.0, 0.6667, 0.5284], ["C", 0.0, 0.1667, 0.5284], ["Si", 0.1667, 0.5, 0.4871], ["Si", 0.3333, 0.8333, 0.4871], ["Si", 0.1667, 1.0, 0.4871], ["Si", 0.3333, 0.3333, 0.4871], ["Si", 0.5, 0.6667, 0.4871], ["Si", 0.5, 0.1667, 0.4871], ["Si", 0.6667, 0.5, 0.4871], ["Si", 0.8333, 0.8333, 0.4871], ["Si", 0.6667, 1.0, 0.4871], ["Si", 0.8333, 0.3333, 0.4871], ["Si", 0.0, 0.6667, 0.4871], ["Si", 0.0, 0.1667, 0.4871], ["C", 0.1667, 0.6667, 0.4734], ["C", 0.3333, 0.0, 0.4734], ["C", 0.1667, 0.1667, 0.4734], ["C", 0.3333, 0.5, 0.4734], ["C", 0.5, 0.8333, 0.4734], ["C", 0.5, 0.3333, 0.4734], ["C", 0.6667, 0.6667, 0.4734], ["C", 0.8333, 0.0, 0.4734], ["C", 0.6667, 0.1667, 0.4734], ["C", 0.8333, 0.5, 0.4734], ["C", 0.0, 0.8333, 0.4734], ["C", 0.0, 0.3333, 0.4734], ["Si", 0.1667, 0.6667, 0.4323], ["Si", 0.3333, 0.0, 0.4323], ["Si", 0.1667, 0.1667, 0.4323], ["Si", 0.3333, 0.5, 0.4323], ["Si", 0.5, 0.8333, 0.4323], ["Si", 0.5, 0.3333, 0.4323], ["Si", 0.6667, 0.6667, 0.4323], ["Si", 0.8333, 0.0, 0.4323], ["Si", 0.6667, 0.1667, 0.4323], ["Si", 0.8333, 0.5, 0.4323], ["Si", 0.0, 0.8333, 0.4323], ["Si", 0.0, 0.3333, 0.4323], ["C", 1.0, 0.5, 0.4187], ["C", 0.1667, 0.8333, 0.4187], ["C", 0.0, 0.0, 0.4187], ["C", 0.1667, 0.3333, 0.4187], ["C", 0.3333, 0.6667, 0.4187], ["C", 0.3333, 0.1667, 0.4187], ["C", 0.5, 0.5, 0.4187], ["C", 0.6667, 0.8333, 0.4187], ["C", 0.5, 1.0, 0.4187], ["C", 0.6667, 0.3333, 0.4187], ["C", 0.8333, 0.6667, 0.4187], ["C", 0.8333, 0.1667, 0.4187], ["Si", 1.0, 0.5, 0.3775], ["Si", 0.1667, 0.8333, 0.3775], ["Si", 0.0, 0.0, 0.3775], ["Si", 0.1667, 0.3333, 0.3775], ["Si", 0.3333, 0.6667, 0.3775], ["Si", 0.3333, 0.1667, 0.3775], ["Si", 0.5, 0.5, 0.3775], ["Si", 0.6667, 0.8333, 0.3775], ["Si", 0.5, 1.0, 0.3775], ["Si", 0.6667, 0.3333, 0.3775], ["Si", 0.8333, 0.6667, 0.3775], ["Si", 0.8333, 0.1667, 0.3775], ["C", 0.1667, 0.6667, 0.3637], ["C", 0.3333, 0.0, 0.3637], ["C", 0.1667, 0.1667, 0.3637], ["C", 0.3333, 0.5, 0.3637], ["C", 0.5, 0.8333, 0.3637], ["C", 0.5, 0.3333, 0.3637], ["C", 0.6667, 0.6667, 0.3637], ["C", 0.8333, 0.0, 0.3637], ["C", 0.6667, 0.1667, 0.3637], ["C", 0.8333, 0.5, 0.3637], ["C", 0.0, 0.8333, 0.3637], ["C", 0.0, 0.3333, 0.3637], ["H", 0.1667, 0.6667, 0.3404], ["H", 0.3333, 0.0, 0.3404], ["H", 0.1667, 0.1667, 0.3404], ["H", 0.3333, 0.5, 0.3404], ["H", 0.5, 0.8333, 0.3404], ["H", 0.5, 0.3333, 0.3404], ["H", 0.6667, 0.6667, 0.3404], ["H", 0.8333, 0.0, 0.3404], ["H", 0.6667, 0.1667, 0.3404], ["H", 0.8333, 0.5, 0.3404], ["H", 0.0, 0.8333, 0.3404], ["H", 0.0, 0.3333, 0.3404], ["Si", 0.9982, 0.5027, 0.9998], ["Si", 0.1688, 0.8398, 0.9993], ["Si", 0.0041, 0.0064, 0.0009], ["Si", 0.1679, 0.3358, 0.0019], ["Si", 0.3302, 0.6664, 0.9995], ["Si", 0.337, 0.1706, 0.0012], ["Si", 0.4964, 0.5, 0.0008], ["Si", 0.6695, 0.8315, 0.0005], ["Si", 0.5043, 0.9997, 0.0001], ["Si", 0.6664, 0.3357, 0.9985], ["Si", 0.8276, 0.6678, 0.9978], ["Si", 0.8354, 0.1674, 0.9998], ["C", 0.1658, 0.67, 0.0131], ["C", 0.3371, 0.0028, 0.0135], ["C", 0.1701, 0.17, 0.0149], ["C", 0.3319, 0.5027, 0.0145], ["C", 0.5002, 0.8313, 0.0133], ["C", 0.5019, 0.3354, 0.0141], ["C", 0.6651, 0.6655, 0.0142], ["C", 0.8346, 0.0014, 0.0139], ["C", 0.6691, 0.1693, 0.0129], ["C", 0.8321, 0.5029, 0.0128], ["C", 0.9983, 0.8348, 0.0123], ["C", 0.9995, 0.3354, 0.0136], ["Si", 0.1664, 0.6673, 0.0545], ["Si", 0.3341, 0.0003, 0.0547], ["Si", 0.1674, 0.1672, 0.0554], ["Si", 0.3333, 0.5009, 0.0552], ["Si", 0.4998, 0.8325, 0.0546], ["Si", 0.5008, 0.3338, 0.0549], ["Si", 0.6667, 0.6664, 0.0549], ["Si", 0.8334, 0.0002, 0.0549], ["Si", 0.6672, 0.1675, 0.0544], ["Si", 0.8328, 0.5007, 0.0542], ["Si", 0.9992, 0.8329, 0.0542], ["Si", 0.9994, 0.3337, 0.0548], ["C", 0.1667, 0.5, 0.0684], ["C", 0.3333, 0.8333, 0.0684], ["C", 0.1667, 1.0, 0.0684], ["C", 0.3333, 0.3333, 0.0684], ["C", 0.5, 0.6667, 0.0684], ["C", 0.5, 0.1667, 0.0684], ["C", 0.6667, 0.5, 0.0684], ["C", 0.8333, 0.8333, 0.0684], ["C", 0.6667, 1.0, 0.0684], ["C", 0.8333, 0.3333, 0.0684], ["C", 0.0, 0.6667, 0.0684], ["C", 0.0, 0.1667, 0.0684], ["Si", 0.1667, 0.5, 0.1097], ["Si", 0.3333, 0.8333, 0.1097], ["Si", 0.1667, 1.0, 0.1097], ["Si", 0.3333, 0.3333, 0.1097], ["Si", 0.5, 0.6667, 0.1097], ["Si", 0.5, 0.1667, 0.1097], ["Si", 0.6667, 0.5, 0.1097], ["Si", 0.8333, 0.8333, 0.1097], ["Si", 0.6667, 1.0, 0.1097], ["Si", 0.8333, 0.3333, 0.1097], ["Si", 0.0, 0.6667, 0.1097], ["Si", 0.0, 0.1667, 0.1097], ["C", 0.1667, 0.6667, 0.1234], ["C", 0.3333, 0.0, 0.1234], ["C", 0.1667, 0.1667, 0.1234], ["C", 0.3333, 0.5, 0.1234], ["C", 0.5, 0.8333, 0.1234], ["C", 0.5, 0.3333, 0.1234], ["C", 0.6667, 0.6667, 0.1234], ["C", 0.8333, 0.0, 0.1234], ["C", 0.6667, 0.1667, 0.1234], ["C", 0.8333, 0.5, 0.1234], ["C", 0.0, 0.8333, 0.1234], ["C", 0.0, 0.3333, 0.1234], ["Si", 0.1667, 0.6667, 0.1645], ["Si", 0.3333, 0.0, 0.1645], ["Si", 0.1667, 0.1667, 0.1645], ["Si", 0.3333, 0.5, 0.1645], ["Si", 0.5, 0.8333, 0.1645], ["Si", 0.5, 0.3333, 0.1645], ["Si", 0.6667, 0.6667, 0.1645], ["Si", 0.8333, 0.0, 0.1645], ["Si", 0.6667, 0.1667, 0.1645], ["Si", 0.8333, 0.5, 0.1645], ["Si", 0.0, 0.8333, 0.1645], ["Si", 0.0, 0.3333, 0.1645], ["C", 1.0, 0.5, 0.1781], ["C", 0.1667, 0.8333, 0.1781], ["C", 0.0, 0.0, 0.1781], ["C", 0.1667, 0.3333, 0.1781], ["C", 0.3333, 0.6667, 0.1781], ["C", 0.3333, 0.1667, 0.1781], ["C", 0.5, 0.5, 0.1781], ["C", 0.6667, 0.8333, 0.1781], ["C", 0.5, 1.0, 0.1781], ["C", 0.6667, 0.3333, 0.1781], ["C", 0.8333, 0.6667, 0.1781], ["C", 0.8333, 0.1667, 0.1781], ["Si", 1.0, 0.5, 0.2193], ["Si", 0.1667, 0.8333, 0.2193], ["Si", 0.0, 0.0, 0.2193], ["Si", 0.1667, 0.3333, 0.2193], ["Si", 0.3333, 0.6667, 0.2193], ["Si", 0.3333, 0.1667, 0.2193], ["Si", 0.5, 0.5, 0.2193], ["Si", 0.6667, 0.8333, 0.2193], ["Si", 0.5, 1.0, 0.2193], ["Si", 0.6667, 0.3333, 0.2193], ["Si", 0.8333, 0.6667, 0.2193], ["Si", 0.8333, 0.1667, 0.2193], ["C", 0.1667, 0.6667, 0.2331], ["C", 0.3333, 0.0, 0.2331], ["C", 0.1667, 0.1667, 0.2331], ["C", 0.3333, 0.5, 0.2331], ["C", 0.5, 0.8333, 0.2331], ["C", 0.5, 0.3333, 0.2331], ["C", 0.6667, 0.6667, 0.2331], ["C", 0.8333, 0.0, 0.2331], ["C", 0.6667, 0.1667, 0.2331], ["C", 0.8333, 0.5, 0.2331], ["C", 0.0, 0.8333, 0.2331], ["C", 0.0, 0.3333, 0.2331], ["H", 0.1667, 0.6667, 0.2564], ["H", 0.3333, 0.0, 0.2564], ["H", 0.1667, 0.1667, 0.2564], ["H", 0.3333, 0.5, 0.2564], ["H", 0.5, 0.8333, 0.2564], ["H", 0.5, 0.3333, 0.2564], ["H", 0.6667, 0.6667, 0.2564], ["H", 0.8333, 0.0, 0.2564], ["H", 0.6667, 0.1667, 0.2564], ["H", 0.8333, 0.5, 0.2564], ["H", 0.0, 0.8333, 0.2564], ["H", 0.0, 0.3333, 0.2564], ["O", 0.1431, 0.4318, 0.7317], ["Nb", 0.9027, 0.9734, 0.8762], ["Nb", 0.0164, 0.5294, 0.7818], ["O", 0.6946, 0.5001, 0.9165], ["Nb", 0.3727, 0.8697, 0.8123], ["O", 0.4804, 0.4994, 0.6314], ["O", 0.1313, 0.4231, 0.7896], ["O", 0.7506, 0.8052, 0.7914], ["N", 0.8885, 0.2309, 0.6879], ["Nb", 0.6668, 0.684, 0.9308], ["N", 0.2044, 0.6748, 0.809], ["O", 0.9907, 0.5024, 0.964], ["N", 0.8349, 0.6977, 0.635], ["O", 0.6571, 0.4966, 0.7481], ["O", 0.0707, 0.8925, 0.7865], ["Nb", 0.8388, 0.4562, 0.9331], ["O", 0.9315, 0.1651, 0.8701], ["Nb", 0.9741, 0.8465, 0.6554], ["O", 0.9834, 0.4645, 0.8547], ["O", 0.335, 0.7803, 0.6833], ["O", 0.6126, 0.3206, 0.7967], ["Nb", 0.3124, 0.5005, 0.9337], ["O", 0.8903, 0.5734, 0.7985], ["Nb", 0.2878, 0.5977, 0.7095], ["O", 0.8445, 0.16, 0.6332], ["O", 0.6829, 0.3048, 0.6347], ["O", 0.6847, 0.8312, 0.965], ["O", 0.0496, 0.9831, 0.8532], ["O", 0.1467, 0.8415, 0.6321], ["Nb", 0.6986, 0.1896, 0.7845], ["O", 0.5648, 0.7925, 0.9195], ["Nb", 0.1531, 0.0367, 0.8121], ["O", 0.0195, 0.0232, 0.6304], ["O", 0.9197, 0.9692, 0.6793], ["O", 0.2986, 0.2089, 0.7934], ["O", 0.9961, 0.6389, 0.9166], ["Er", 0.4403, 0.0648, 0.873], ["O", 0.3202, 0.6902, 0.6321], ["O", 0.1492, 0.3323, 0.9151], ["N", 0.8561, 0.3358, 0.7583], ["O", 0.3115, 0.6543, 0.9635], ["Nb", 0.5106, 0.3566, 0.9361], ["Nb", 0.6196, 0.815, 0.7587], ["N", 0.4713, 0.5157, 0.9133], ["Nb", 0.2321, 0.0343, 0.9309], ["O", 0.028, 0.0378, 0.9656], ["Nb", 0.0159, 0.1704, 0.9372], ["Nb", 0.644, 0.9804, 0.9344], ["O", 0.8524, 0.3322, 0.9088], ["O", 0.1619, 0.3276, 0.6339], ["O", 0.8389, 0.0447, 0.9172], ["O", 0.1641, 0.3351, 0.9661], ["Nb", 0.3558, 0.3725, 0.6607], ["O", 0.5811, 0.0514, 0.9071], ["Nb", 0.9494, 0.3821, 0.7173], ["Er", 0.868, 0.7082, 0.7632], ["N", 0.2536, 0.8958, 0.907], ["Nb", 0.9968, 0.1579, 0.6642], ["N", 0.393, 0.1925, 0.9114], ["Nb", 0.3171, 0.5556, 0.8013], ["Nb", 0.1443, 0.6767, 0.6611], ["O", 0.4971, 0.0401, 0.7877], ["Nb", 0.508, 0.8427, 0.6564], ["O", 0.1746, 0.2326, 0.6825], ["O", 0.2564, 0.6184, 0.9099], ["O", 0.3397, 0.2066, 0.6347], ["O", 0.0193, 0.5313, 0.6328], ["N", 0.0896, 0.5446, 0.6907], ["O", 0.5142, 0.3983, 0.6857], ["O", 0.6386, 0.9731, 0.6823], ["N", 0.6654, 0.3416, 0.9608], ["N", 0.5241, 0.0056, 0.6359], ["Nb", 0.6875, 0.1657, 0.6626], ["O", 0.0414, 0.6388, 0.7498], ["O", 0.2961, 0.0079, 0.8308], ["O", 0.4642, 0.2381, 0.7405], ["O", 0.8062, 0.7949, 0.9026], ["O", 0.6009, 0.1992, 0.6935], ["O", 0.739, 0.7831, 0.7361], ["O", 0.4372, 0.7246, 0.7372], ["O", 0.0045, 0.0997, 0.8067], ["Nb", 0.4816, 0.3419, 0.7751], ["N", 0.7214, 0.0175, 0.7705], ["N", 0.1812, 0.8595, 0.9622], ["O", 0.0795, 0.0551, 0.913], ["O", 0.7613, 0.9073, 0.8478], ["O", 0.8439, 0.1574, 0.9636], ["N", 0.4784, 0.4947, 0.9637], ["O", 0.6565, 0.2505, 0.8635], ["O", 0.4491, 0.5025, 0.7818], ["O", 0.3177, 0.52, 0.8398], ["O", 0.8053, 0.6642, 0.9622], ["Er", 0.2168, 0.6268, 0.8608], ["O", 0.8187, 0.4563, 0.7063], ["O", 0.5227, 0.9913, 0.9649], ["Nb", 0.8397, 0.2787, 0.8601], ["Nb", 0.8086, 0.9972, 0.8079], ["N", 0.3727, 0.5394, 0.6831], ["N", 0.4104, 0.8588, 0.8508], ["O", 0.0485, 0.7656, 0.6821], ["O", 0.3446, 0.1795, 0.9652], ["Nb", 0.1821, 0.7331, 0.9317], ["Nb", 0.6192, 0.3738, 0.7144], ["N", 0.7861, 0.1772, 0.8196], ["O", 0.639, 0.8153, 0.6321], ["O", 0.4796, 0.7677, 0.7953]]}, "structure_after_r2scan": {"lattice_angstrom": [[9.228, 5.328, 0.0], [-9.228, 5.328, 0.0], [0.0, 0.0, 45.919]], "sites_fractional": [["Si", 0.002, 0.505, 0.5975], ["Si", 0.163, 0.8356, 0.5965], ["Si", 0.0033, 0.0037, 0.5945], ["Si", 0.1646, 0.3327, 0.5977], ["Si", 0.3288, 0.6695, 0.5961], ["Si", 0.3342, 0.1724, 0.5987], ["Si", 0.4977, 0.4997, 0.5964], ["Si", 0.6611, 0.8284, 0.5962], ["Si", 0.502, 0.0014, 0.597], ["Si", 0.6699, 0.3298, 0.5987], ["Si", 0.8307, 0.6696, 0.5976], ["Si", 0.8349, 0.1647, 0.5965], ["C", 0.1647, 0.6697, 0.5825], ["C", 0.3338, 0.0033, 0.585], ["C", 0.1691, 0.1705, 0.5825], ["C", 0.3304, 0.5011, 0.5838], ["C", 0.4979, 0.8339, 0.5826], ["C", 0.5036, 0.334, 0.5843], ["C", 0.6639, 0.6649, 0.583], ["C", 0.8315, 0.9973, 0.5833], ["C", 0.6686, 0.166, 0.5832], ["C", 0.8325, 0.5008, 0.5849], ["C", 0.9984, 0.8345, 0.5823], ["C", 0.9995, 0.3351, 0.5841], ["Si", 0.1661, 0.6672, 0.5418], ["Si", 0.3335, 0.0008, 0.5427], ["Si", 0.1678, 0.1678, 0.5419], ["Si", 0.3323, 0.4999, 0.5423], ["Si", 0.4994, 0.8334, 0.5418], ["Si", 0.501, 0.3332, 0.5427], ["Si", 0.6662, 0.6661, 0.542], ["Si", 0.8325, 0.9991, 0.5419], ["Si", 0.6669, 0.1665, 0.5421], ["Si", 0.8327, 0.4999, 0.5428], ["Si", 0.9996, 0.8331, 0.5417], ["Si", 0.0, 0.3338, 0.5424], ["C", 0.1667, 0.5, 0.5284], ["C", 0.3333, 0.8333, 0.5284], ["C", 0.1667, 1.0, 0.5284], ["C", 0.3333, 0.3333, 0.5284], ["C", 0.5, 0.6667, 0.5284], ["C", 0.5, 0.1667, 0.5284], ["C", 0.6667, 0.5, 0.5284], ["C", 0.8333, 0.8333, 0.5284], ["C", 0.6667, 1.0, 0.5284], ["C", 0.8333, 0.3333, 0.5284], ["C", 0.0, 0.6667, 0.5284], ["C", 0.0, 0.1667, 0.5284], ["Si", 0.1667, 0.5, 0.4871], ["Si", 0.3333, 0.8333, 0.4871], ["Si", 0.1667, 1.0, 0.4871], ["Si", 0.3333, 0.3333, 0.4871], ["Si", 0.5, 0.6667, 0.4871], ["Si", 0.5, 0.1667, 0.4871], ["Si", 0.6667, 0.5, 0.4871], ["Si", 0.8333, 0.8333, 0.4871], ["Si", 0.6667, 1.0, 0.4871], ["Si", 0.8333, 0.3333, 0.4871], ["Si", 0.0, 0.6667, 0.4871], ["Si", 0.0, 0.1667, 0.4871], ["C", 0.1667, 0.6667, 0.4734], ["C", 0.3333, 0.0, 0.4734], ["C", 0.1667, 0.1667, 0.4734], ["C", 0.3333, 0.5, 0.4734], ["C", 0.5, 0.8333, 0.4734], ["C", 0.5, 0.3333, 0.4734], ["C", 0.6667, 0.6667, 0.4734], ["C", 0.8333, 0.0, 0.4734], ["C", 0.6667, 0.1667, 0.4734], ["C", 0.8333, 0.5, 0.4734], ["C", 0.0, 0.8333, 0.4734], ["C", 0.0, 0.3333, 0.4734], ["Si", 0.1667, 0.6667, 0.4323], ["Si", 0.3333, 0.0, 0.4323], ["Si", 0.1667, 0.1667, 0.4323], ["Si", 0.3333, 0.5, 0.4323], ["Si", 0.5, 0.8333, 0.4323], ["Si", 0.5, 0.3333, 0.4323], ["Si", 0.6667, 0.6667, 0.4323], ["Si", 0.8333, 0.0, 0.4323], ["Si", 0.6667, 0.1667, 0.4323], ["Si", 0.8333, 0.5, 0.4323], ["Si", 0.0, 0.8333, 0.4323], ["Si", 0.0, 0.3333, 0.4323], ["C", 1.0, 0.5, 0.4187], ["C", 0.1667, 0.8333, 0.4187], ["C", 0.0, 0.0, 0.4187], ["C", 0.1667, 0.3333, 0.4187], ["C", 0.3333, 0.6667, 0.4187], ["C", 0.3333, 0.1667, 0.4187], ["C", 0.5, 0.5, 0.4187], ["C", 0.6667, 0.8333, 0.4187], ["C", 0.5, 1.0, 0.4187], ["C", 0.6667, 0.3333, 0.4187], ["C", 0.8333, 0.6667, 0.4187], ["C", 0.8333, 0.1667, 0.4187], ["Si", 1.0, 0.5, 0.3775], ["Si", 0.1667, 0.8333, 0.3775], ["Si", 0.0, 0.0, 0.3775], ["Si", 0.1667, 0.3333, 0.3775], ["Si", 0.3333, 0.6667, 0.3775], ["Si", 0.3333, 0.1667, 0.3775], ["Si", 0.5, 0.5, 0.3775], ["Si", 0.6667, 0.8333, 0.3775], ["Si", 0.5, 1.0, 0.3775], ["Si", 0.6667, 0.3333, 0.3775], ["Si", 0.8333, 0.6667, 0.3775], ["Si", 0.8333, 0.1667, 0.3775], ["C", 0.1667, 0.6667, 0.3637], ["C", 0.3333, 0.0, 0.3637], ["C", 0.1667, 0.1667, 0.3637], ["C", 0.3333, 0.5, 0.3637], ["C", 0.5, 0.8333, 0.3637], ["C", 0.5, 0.3333, 0.3637], ["C", 0.6667, 0.6667, 0.3637], ["C", 0.8333, 0.0, 0.3637], ["C", 0.6667, 0.1667, 0.3637], ["C", 0.8333, 0.5, 0.3637], ["C", 0.0, 0.8333, 0.3637], ["C", 0.0, 0.3333, 0.3637], ["H", 0.1667, 0.6667, 0.3404], ["H", 0.3333, 0.0, 0.3404], ["H", 0.1667, 0.1667, 0.3404], ["H", 0.3333, 0.5, 0.3404], ["H", 0.5, 0.8333, 0.3404], ["H", 0.5, 0.3333, 0.3404], ["H", 0.6667, 0.6667, 0.3404], ["H", 0.8333, 0.0, 0.3404], ["H", 0.6667, 0.1667, 0.3404], ["H", 0.8333, 0.5, 0.3404], ["H", 0.0, 0.8333, 0.3404], ["H", 0.0, 0.3333, 0.3404], ["Si", 0.9976, 0.499, 0.9996], ["Si", 0.1678, 0.8351, 0.9992], ["Si", 0.0034, 0.0023, 0.0011], ["Si", 0.1677, 0.3325, 0.0017], ["Si", 0.3288, 0.6624, 0.9992], ["Si", 0.3354, 0.1667, 0.0008], ["Si", 0.4976, 0.4978, 0.0004], ["Si", 0.6692, 0.8282, 0.0009], ["Si", 0.5044, 0.9962, 0.9996], ["Si", 0.6654, 0.3306, 0.9985], ["Si", 0.8274, 0.6638, 0.9983], ["Si", 0.8359, 0.1645, 0.9998], ["C", 0.1649, 0.6663, 0.013], ["C", 0.3369, 0.9996, 0.0129], ["C", 0.1695, 0.1669, 0.0147], ["C", 0.332, 0.4995, 0.014], ["C", 0.4994, 0.8282, 0.013], ["C", 0.5008, 0.332, 0.0137], ["C", 0.6654, 0.6629, 0.0144], ["C", 0.8343, 0.9986, 0.0139], ["C", 0.6687, 0.1653, 0.0127], ["C", 0.8316, 0.499, 0.0127], ["C", 0.9982, 0.8315, 0.0123], ["C", 0.9998, 0.333, 0.0134], ["Si", 0.1662, 0.6666, 0.0544], ["Si", 0.3343, 0.9999, 0.0545], ["Si", 0.1675, 0.1668, 0.0553], ["Si", 0.3333, 0.5003, 0.055], ["Si", 0.4994, 0.8319, 0.0545], ["Si", 0.5005, 0.3332, 0.0547], ["Si", 0.6664, 0.6657, 0.055], ["Si", 0.8334, 0.9998, 0.055], ["Si", 0.6671, 0.1666, 0.0544], ["Si", 0.8327, 0.4999, 0.0542], ["Si", 0.9991, 0.8324, 0.0543], ["Si", 0.9996, 0.3334, 0.0548], ["C", 0.1667, 0.5, 0.0684], ["C", 0.3333, 0.8333, 0.0684], ["C", 0.1667, 1.0, 0.0684], ["C", 0.3333, 0.3333, 0.0684], ["C", 0.5, 0.6667, 0.0684], ["C", 0.5, 0.1667, 0.0684], ["C", 0.6667, 0.5, 0.0684], ["C", 0.8333, 0.8333, 0.0684], ["C", 0.6667, 1.0, 0.0684], ["C", 0.8333, 0.3333, 0.0684], ["C", 0.0, 0.6667, 0.0684], ["C", 0.0, 0.1667, 0.0684], ["Si", 0.1667, 0.5, 0.1097], ["Si", 0.3333, 0.8333, 0.1097], ["Si", 0.1667, 1.0, 0.1097], ["Si", 0.3333, 0.3333, 0.1097], ["Si", 0.5, 0.6667, 0.1097], ["Si", 0.5, 0.1667, 0.1097], ["Si", 0.6667, 0.5, 0.1097], ["Si", 0.8333, 0.8333, 0.1097], ["Si", 0.6667, 1.0, 0.1097], ["Si", 0.8333, 0.3333, 0.1097], ["Si", 0.0, 0.6667, 0.1097], ["Si", 0.0, 0.1667, 0.1097], ["C", 0.1667, 0.6667, 0.1234], ["C", 0.3333, 0.0, 0.1234], ["C", 0.1667, 0.1667, 0.1234], ["C", 0.3333, 0.5, 0.1234], ["C", 0.5, 0.8333, 0.1234], ["C", 0.5, 0.3333, 0.1234], ["C", 0.6667, 0.6667, 0.1234], ["C", 0.8333, 0.0, 0.1234], ["C", 0.6667, 0.1667, 0.1234], ["C", 0.8333, 0.5, 0.1234], ["C", 0.0, 0.8333, 0.1234], ["C", 0.0, 0.3333, 0.1234], ["Si", 0.1667, 0.6667, 0.1645], ["Si", 0.3333, 0.0, 0.1645], ["Si", 0.1667, 0.1667, 0.1645], ["Si", 0.3333, 0.5, 0.1645], ["Si", 0.5, 0.8333, 0.1645], ["Si", 0.5, 0.3333, 0.1645], ["Si", 0.6667, 0.6667, 0.1645], ["Si", 0.8333, 0.0, 0.1645], ["Si", 0.6667, 0.1667, 0.1645], ["Si", 0.8333, 0.5, 0.1645], ["Si", 0.0, 0.8333, 0.1645], ["Si", 0.0, 0.3333, 0.1645], ["C", 1.0, 0.5, 0.1781], ["C", 0.1667, 0.8333, 0.1781], ["C", 0.0, 0.0, 0.1781], ["C", 0.1667, 0.3333, 0.1781], ["C", 0.3333, 0.6667, 0.1781], ["C", 0.3333, 0.1667, 0.1781], ["C", 0.5, 0.5, 0.1781], ["C", 0.6667, 0.8333, 0.1781], ["C", 0.5, 1.0, 0.1781], ["C", 0.6667, 0.3333, 0.1781], ["C", 0.8333, 0.6667, 0.1781], ["C", 0.8333, 0.1667, 0.1781], ["Si", 1.0, 0.5, 0.2193], ["Si", 0.1667, 0.8333, 0.2193], ["Si", 0.0, 0.0, 0.2193], ["Si", 0.1667, 0.3333, 0.2193], ["Si", 0.3333, 0.6667, 0.2193], ["Si", 0.3333, 0.1667, 0.2193], ["Si", 0.5, 0.5, 0.2193], ["Si", 0.6667, 0.8333, 0.2193], ["Si", 0.5, 1.0, 0.2193], ["Si", 0.6667, 0.3333, 0.2193], ["Si", 0.8333, 0.6667, 0.2193], ["Si", 0.8333, 0.1667, 0.2193], ["C", 0.1667, 0.6667, 0.2331], ["C", 0.3333, 0.0, 0.2331], ["C", 0.1667, 0.1667, 0.2331], ["C", 0.3333, 0.5, 0.2331], ["C", 0.5, 0.8333, 0.2331], ["C", 0.5, 0.3333, 0.2331], ["C", 0.6667, 0.6667, 0.2331], ["C", 0.8333, 0.0, 0.2331], ["C", 0.6667, 0.1667, 0.2331], ["C", 0.8333, 0.5, 0.2331], ["C", 0.0, 0.8333, 0.2331], ["C", 0.0, 0.3333, 0.2331], ["H", 0.1667, 0.6667, 0.2564], ["H", 0.3333, 0.0, 0.2564], ["H", 0.1667, 0.1667, 0.2564], ["H", 0.3333, 0.5, 0.2564], ["H", 0.5, 0.8333, 0.2564], ["H", 0.5, 0.3333, 0.2564], ["H", 0.6667, 0.6667, 0.2564], ["H", 0.8333, 0.0, 0.2564], ["H", 0.6667, 0.1667, 0.2564], ["H", 0.8333, 0.5, 0.2564], ["H", 0.0, 0.8333, 0.2564], ["H", 0.0, 0.3333, 0.2564], ["O", 0.1339, 0.4152, 0.7318], ["Nb", 0.8987, 0.9432, 0.8782], ["Nb", 0.9998, 0.4902, 0.786], ["O", 0.6891, 0.4821, 0.9166], ["Nb", 0.3592, 0.8238, 0.8127], ["O", 0.4798, 0.4907, 0.6318], ["O", 0.1112, 0.3779, 0.7907], ["O", 0.7303, 0.7594, 0.794], ["N", 0.8882, 0.2309, 0.6869], ["Nb", 0.6591, 0.6584, 0.933], ["N", 0.1824, 0.6312, 0.8105], ["O", 0.9911, 0.4992, 0.9634], ["N", 0.8365, 0.6965, 0.6345], ["O", 0.6329, 0.4575, 0.7525], ["O", 0.0485, 0.8362, 0.7889], ["Nb", 0.8316, 0.4363, 0.9326], ["O", 0.9235, 0.1333, 0.8706], ["Nb", 0.97, 0.8418, 0.656], ["O", 0.9668, 0.4258, 0.8533], ["O", 0.3334, 0.7677, 0.6835], ["O", 0.5921, 0.2645, 0.798], ["Nb", 0.3094, 0.4868, 0.9336], ["O", 0.8622, 0.5221, 0.8013], ["Nb", 0.2787, 0.5832, 0.7096], ["O", 0.8425, 0.1553, 0.6327], ["O", 0.6831, 0.3027, 0.6343], ["O", 0.6838, 0.8231, 0.9653], ["O", 0.0392, 0.9434, 0.8547], ["O", 0.1443, 0.8344, 0.6323], ["Nb", 0.6881, 0.1436, 0.7848], ["O", 0.5465, 0.7519, 0.9218], ["Nb", 0.1367, 0.9849, 0.8132], ["O", 0.0189, 0.0167, 0.6303], ["O", 0.9066, 0.962, 0.6783], ["O", 0.2763, 0.1464, 0.7919], ["O", 0.9879, 0.6135, 0.9149], ["Er", 0.4263, 0.021, 0.8725], ["O", 0.3207, 0.6886, 0.6318], ["O", 0.1381, 0.3159, 0.9151], ["N", 0.84, 0.2939, 0.7586], ["O", 0.3066, 0.6461, 0.9631], ["Nb", 0.5005, 0.3316, 0.9356], ["Nb", 0.6099, 0.7738, 0.7603], ["N", 0.4518, 0.4725, 0.9126], ["Nb", 0.2279, 0.0138, 0.9302], ["O", 0.0255, 0.0288, 0.9655], ["Nb", 0.0084, 0.157, 0.9378], ["Nb", 0.6347, 0.951, 0.9349], ["O", 0.837, 0.3056, 0.9082], ["O", 0.1594, 0.3206, 0.6337], ["O", 0.8294, 0.021, 0.9184], ["O", 0.1658, 0.3285, 0.9657], ["Nb", 0.353, 0.3577, 0.6604], ["O", 0.5657, 0.0001, 0.905], ["Nb", 0.9425, 0.3701, 0.7193], ["Er", 0.8439, 0.6586, 0.7669], ["N", 0.2403, 0.8694, 0.9068], ["Nb", 0.9937, 0.1521, 0.6641], ["N", 0.3968, 0.1647, 0.9109], ["Nb", 0.2959, 0.5032, 0.8038], ["Nb", 0.1409, 0.6692, 0.6619], ["O", 0.4825, 0.9882, 0.7879], ["Nb", 0.5059, 0.8412, 0.656], ["O", 0.1711, 0.2128, 0.6814], ["O", 0.2465, 0.598, 0.9096], ["O", 0.3374, 0.1972, 0.634], ["O", 0.0194, 0.5263, 0.6329], ["N", 0.0802, 0.5391, 0.6921], ["O", 0.5044, 0.3849, 0.6877], ["O", 0.639, 0.9707, 0.6814], ["N", 0.6632, 0.3289, 0.9608], ["N", 0.5231, 0.0029, 0.6351], ["Nb", 0.6887, 0.1639, 0.6618], ["O", 0.016, 0.5919, 0.753], ["O", 0.2839, 0.9629, 0.8316], ["O", 0.4548, 0.2005, 0.7405], ["O", 0.8011, 0.7725, 0.9047], ["O", 0.5972, 0.1906, 0.6927], ["O", 0.7323, 0.7418, 0.7383], ["O", 0.4384, 0.6985, 0.7362], ["O", 0.991, 0.0508, 0.8063], ["Nb", 0.4639, 0.2895, 0.7766], ["N", 0.7128, 0.9751, 0.7713], ["N", 0.176, 0.8462, 0.9618], ["O", 0.0774, 0.0418, 0.9127], ["O", 0.7532, 0.8731, 0.85], ["O", 0.8479, 0.156, 0.9636], ["N", 0.4874, 0.494, 0.9629], ["O", 0.6399, 0.2026, 0.8625], ["O", 0.4205, 0.4401, 0.7867], ["O", 0.2894, 0.4757, 0.8429], ["O", 0.8031, 0.6553, 0.9626], ["Er", 0.1965, 0.5901, 0.8618], ["O", 0.8064, 0.4456, 0.7099], ["O", 0.5226, 0.9846, 0.9641], ["Nb", 0.8272, 0.2418, 0.8613], ["Nb", 0.7973, 0.9554, 0.8101], ["N", 0.3459, 0.5127, 0.6819], ["N", 0.3988, 0.8146, 0.8509], ["O", 0.0465, 0.7613, 0.6821], ["O", 0.3401, 0.1719, 0.9644], ["Nb", 0.1709, 0.7098, 0.9327], ["Nb", 0.6071, 0.3521, 0.716], ["N", 0.7768, 0.1359, 0.8198], ["O", 0.6333, 0.8091, 0.6317], ["O", 0.4527, 0.7095, 0.7948]]}, "definitions": "The barrier for holes is the channel's valence edge less the insulator's, and that for electrons is the insulator's conduction edge less the channel's. By our own rule, the glass's valence edge passes over one filled level for every 20 anions, which in oxides usually puts it 0.2 to 0.7 eV under the highest, and with nitrogen can put it further. Its conduction edge passes over up to as many empty levels that are spread over fewer than ten atoms.", "run_times": ["r²SCAN and HSE06 on the channel's crystal in our DFT code (8 atoms): 8 s on 16 vCPUs (Intel Xeon).", "melt, quench and vibrations of the glass with PET-MAD, 6 runs (102 atoms): 1,256 to 2,113 s each on 4 vCPUs (AMD EPYC).", "r²SCAN relaxation of the glass in our DFT code, 6 runs (102 atoms): 345 to 819 s each on 16 vCPUs (Intel Xeon).", "levels of the glass in our DFT code, once with HSE06 and twice with dielectric-dependent PBE0, 6 runs (102 atoms): 449 to 739 s each on 16 vCPUs (Intel Xeon).", "melt and quench of the insulator on the channel with PET-MAD, 10 runs (274 atoms): 526 to 1,353 s each on 16 vCPUs (AMD EPYC, Intel Xeon).", "r²SCAN relaxation of the stack in our DFT code, 10 runs (370 atoms): 293 to 1,108 s each on 16 vCPUs (Intel Xeon)."]}